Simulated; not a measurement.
{"formula": "La2Ni3AuSb4", "space_group": "P-4m2", "property": "Bader charges", "method": {"name": "r²SCAN, with Bader's analysis of the density", "program": "our DFT code", "known_error": "In our tests on over 100 crystals, our DFT code's and VASP's mean charges of an element differed by 0.01 e in the median, and by about 0.3 e at most, in perchlorates, where our DFT code's match a calculation with all the electrons."}, "notes": ["Sites are numbered by element in the order of the structure's list, and are given only where an element's atoms differ by 0.05 e or more.", "A Bader charge is not an oxidation state: in a salt it's usually smaller, and in an alloy it also counts how the atoms share the space.", "Our own script averages the atoms' charges, and gives any maximum of the density on a bond between two like atoms of a non-metal or metalloid to those atoms.", "Electrons between the atoms, as in an electride, count as an atom's unless the density has a maximum there.", "The values leave out spin–orbit coupling."], "structure": {"cell": {"a": 4.591, "c": 10.117}, "sites": [["La", "2g", 0, 0.5, 0.2475], ["Ni", "1a", 0, 0, 0], ["Ni", "2g", 0, 0.5, 0.6125], ["Au", "1b", 0.5, 0.5, 0], ["Sb", "1c", 0.5, 0.5, 0.5], ["Sb", "1d", 0, 0, 0.5], ["Sb", "2g", 0, 0.5, 0.8599]], "relaxed_in": "r²SCAN", "starting_structure": "a calculated one from the Alexandria database"}, "values": {"mean_charges_e": {"La": 1.56, "Ni": -0.37, "Au": -0.84, "Sb": -0.29}, "charges_of_unlike_sites_e": {"Ni1": -0.25, "Ni2": -0.43, "Sb1": -0.27, "Sb2": -0.26, "Sb3": -0.32}, "mean_basin_volumes_Å3": {"La": 22.6, "Ni": 15.6, "Au": 23.0, "Sb": 24.6}}, "ground_state": {"method": "r²SCAN", "program": "our DFT code", "energy_above_hull_meV_per_atom": 57, "magnetic_order": "none"}, "run_times": {"this_property": ["Our DFT code, r²SCAN single point with Bader charges (10 atoms, 432 k-points): 52 s on 4 vCPUs (AMD EPYC)."]}}